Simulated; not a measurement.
{"formula": "BaMgO2", "space_group": "P4/nmm", "property": "Seebeck coefficient against doping and temperature", "of": {"carriers": "holes"}, "method": {"name": "Boltzmann equation at a constant relaxation time, on HSE06's bands with spin–orbit coupling, as our own script fitted them to its levels and r²SCAN's", "program": "The DFT code and BoltzTraP2 26.3.1"}, "notes": ["BoltzTraP2 interpolated the bands from 344 k-points that symmetry leaves distinct, and misses further points near the edges by about 2 meV.", "Each mass is that of one parabolic band with as many holes and the same conductivity or Seebeck coefficient.", "While one sign of carrier conducts, the coefficient depends on how the relaxation time changes with energy, and not on its length. The second set of values has scattering in proportion to the density of states, which in doped crystals missed measurements by more, nearly always falling short, and sometimes had the wrong sign.", "Doping only moves the Fermi level in the static crystal's bands, which is crude at 10²¹ per cm³. Phonon drag and polarons are left out, and whether the crystal can be so doped or so heated isn't calculated.", "The remaining notes are on the crystal's structure and ground state.", "The gap in r²SCAN is typically 20 to 30% too narrow, by our tests."], "caution": "Some of these results are doubtful; see the notes after them.", "values": {"net_doping_per_cm3": [1e+18, 1e+19, 1e+20, 1e+21], "seebeck_coefficient_microvolt_per_K": {"300 K": [776, 577, 379, 180], "600 K": [830, 631, 433, 234], "900 K": [859, 661, 463, 264]}, "seebeck_coefficient_with_scattering_by_density_of_states_microvolt_per_K": {"300 K": [779, 581, 382, 184], "600 K": [833, 634, 436, 236], "900 K": [855, 656, 458, 257]}, "seebeck_coefficient_by_axis_microvolt_per_K": {"a": {"300 K": [776, 577, 379, 180], "600 K": [830, 631, 433, 234], "900 K": [859, 661, 462, 263]}, "c": {"300 K": [763, 565, 368, 188], "600 K": [838, 641, 444, 247], "900 K": [910, 714, 516, 322]}}, "conductivity_over_relaxation_time_1e18_per_ohm_m_s": {"300 K": [0.019, 0.19, 1.9, 19], "600 K": [0.019, 0.19, 1.9, 19], "900 K": [0.018, 0.18, 1.8, 18]}, "conductivity_over_relaxation_time_by_axis_1e18_per_ohm_m_s": {"a": {"300 K": [0.029, 0.29, 2.9, 28], "600 K": [0.028, 0.28, 2.8, 28], "900 K": [0.027, 0.27, 2.7, 27]}, "c": {"300 K": [0.00035, 0.0035, 0.035, 0.32], "600 K": [0.00035, 0.0035, 0.035, 0.35], "900 K": [0.00038, 0.0038, 0.038, 0.39]}}, "fermi_level_below_the_valence_band_top_eV": {"300 K": [-0.18, -0.12, -0.06, 0.01], "600 K": [-0.4, -0.28, -0.16, -0.03], "900 K": [-0.63, -0.45, -0.27, -0.08]}, "conductivity_mass_in_electron_masses": {"300 K": [1.5, 1.5, 1.5, 1.5], "600 K": [1.5, 1.5, 1.5, 1.5], "900 K": [1.5, 1.5, 1.5, 1.5]}, "seebeck_mass_in_electron_masses": {"300 K": [8.9, 8.9, 8.8, 8.1], "600 K": [6.8, 6.8, 6.7, 6.4], "900 K": [5.7, 5.7, 5.7, 5.4]}, "highest_power_factor_over_relaxation_time_1e10_W_per_m_K2_s": {"300 K": 62, "600 K": 100, "900 K": 130}, "doping_at_that_power_factor_per_cm3": {"300 K": 1e+21, "600 K": 1e+21, "900 K": 1e+21}, "seebeck_coefficient_at_that_power_factor_microvolt_per_K": {"300 K": 180, "600 K": 234, "900 K": 264}, "gap_of_these_bands_eV": 4.19}, "structure": {"origin_choice": 2, "cell": {"a": 3.935, "c": 7.799}, "sites": [["Ba", "2c", 0.25, 0.25, 0.3227], ["Mg", "2c", 0.25, 0.25, 0.921], ["O", "2a", 0.75, 0.25, 0], ["O", "2c", 0.25, 0.25, 0.6609]], "relaxed_in": "r²SCAN", "starting_structure": "a calculated one from the Alexandria database"}, "ground_state": {"method": "r²SCAN", "program": "dft", "energy_above_hull_meV_per_atom": 35, "magnetic_order": "none"}, "notes_on_the_results": {"notes": ["The bands are r²SCAN's, corrected by a fit to HSE06's own levels at 44 k-points. Near the edges the fit misses a point that is left out of it by about 2 meV, on average.", "The bands have a gap of 4.19 eV, against a gap of 3.19 eV in r²SCAN with spin–orbit coupling.", "Within 0.3 eV of their top, the valence bands have maxima at M (one valley, shared by 2 bands), at Z (one valley, 0.07 eV lower), at M (one valley, shared by 2 bands, 0.14 eV lower) and at Z (one valley, 0.14 eV lower). Valleys with a barrier of under 15 meV between them count as one.", "The values without an axis are for grains of all orientations side by side. It can conduct under 5% as well along c as it does at best, so the coefficient there is of little use.", "The highest power factor is sought among the dopings of 10¹⁷ to 10²¹ per cm³ that give the coefficient the carriers' own sign, and leave the Fermi level within 0.5 eV of the gap. At 300, 600 and 900 K it is still rising at one of those limits."], "on_the_method": {"known_error": "In our only tests with gaps over 1 eV in r²SCAN, on three oxides and TiCoSb, whose gaps reach 2.2 eV, it fell short of all 14 measured coefficients, typically by a third."}}, "run_times": {"this_property": ["r²SCAN+SOC single point with band energies, 4 runs (8 atoms, 64 k-points): from 9 s (bands at 40 k-points) to 15 s (bands at 116 k-points) on 16 vCPUs (AMD EPYC), summing to 51 s.", "r²SCAN+SOC single point with band energies, 2 runs (8 atoms, 64 k-points): 11 s (bands at 4 k-points) and 13 s (bands at 12 k-points) on 4 vCPUs (AMD EPYC).", "Gaussian-process model of a hybrid's correction to the bands, 3 runs: 2 s each on 4 vCPUs (AMD EPYC), summing to 6 s.", "HSE06+SOC single point with band energies, 2 runs (8 atoms, 75 k-points, light settings): 58 s (bands at 14 k-points) and 87 s (bands at 18 k-points) on 16 vCPUs (AMD EPYC).", "BoltzTraP2, band interpolation and Boltzmann transport (8 atoms, 10 bands, 344 irreducible k-points): 6 s on 4 vCPUs (AMD EPYC).", "BoltzTraP2, band interpolation and search for valleys (8 atoms, 10 bands, 344 irreducible k-points): 4 s on 4 vCPUs (AMD EPYC).", "Together these used 55 vCPU-minutes."]}}